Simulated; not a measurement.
{"formula": "ReBr3", "space_group": "R-3m", "property": "effective masses", "method": {"name": "r²SCAN+rVV10 without spin–orbit coupling or phonons, as the bare bands' conductivity masses, averaged over each edge's carriers at 300 K", "program": "Our DFT code and BoltzTraP2 26.3.1"}, "notes": ["A carrier's mass is the harmonic mean over directions.", "The distance to the next band is the least at one k-point, among the states within 0.1 eV of the edge.", "A density-of-states mass gives the effective density of states at 300 K, and can lie under the conductivity mass where a band isn't parabolic.", "Coordinates of k are in the reciprocal axes of the conventional cell."], "caution": "Some of these results are doubtful; see the notes after them.", "values": {"electron_mass_mₑ": 26, "electron_masses_by_direction_mₑ": {"in the ab plane": 29, "along c": 21}, "electron_density_of_states_mass_mₑ": 14, "effective_density_of_conduction_states_at_300_K_per_cm3": 1.3e+21, "conduction_bottom_at": "zone-boundary point k = (0, 0, 1.5)", "distance_to_the_next_conduction_band_eV": 0.0, "hole_mass_mₑ": 13, "hole_masses_by_direction_mₑ": {"in the ab plane": 9.4, "along c": 46}, "hole_density_of_states_mass_mₑ": 12, "effective_density_of_valence_states_at_300_K_per_cm3": 1.1e+21, "valence_top_at": "near k = (0.33, 0.33, 0)", "distance_to_the_next_valence_band_eV": 0.0}, "structure": {"cell": {"a": 10.658, "c": 21.831}, "sites": [["Re", "18h", 0.076, 0.924, 0.2756], ["Br", "18h", 0.1068, 0.8932, 0.1682], ["Br", "18h", 0.1062, 0.8938, 0.3885], ["Br", "18h", 0.1594, 0.8406, 0.7221]], "relaxed_in": "r²SCAN+rVV10", "starting_structure": "a calculated one from the Materials Cloud three-dimensional crystals database, as copied in the data set Massive Atomic Diversity"}, "ground_state": {"method": "r²SCAN+rVV10", "program": "our DFT code", "energy_above_hull_meV_per_atom": 0, "magnetic_order": "none"}, "notes_on_the_results": {"notes": ["The remaining notes are on the crystal's structure and ground state.", "An estimate puts this formula's other structure higher. It rests on a stored DFT result in VASP's r²SCAN+rVV10, shifted by a fit to the scale of our DFT code's r²SCAN+rVV10. Only the shift depends on a structure that a learned potential relaxed.", "At its size, the gap in r²SCAN+rVV10 is typically 20 to 40% too narrow, by our tests, and can be under half the real one."], "on_the_method": {"known_error": "We have no test on bands as narrow as its electrons' and holes', whose masses depend strongly on the functional, and whose real carriers often hop as small polarons."}}, "run_times": {"this_property": ["Our DFT code, r²SCAN+rVV10 single point with band energies, 5 runs (24 atoms, 3×3×3 k-mesh): from 8 s (bands at 7 k-points) to 72 s (bands at 320 k-points) on 16 vCPUs (AMD EPYC), summing to 2.8 min.", "Our DFT code, r²SCAN+rVV10 single point with band energies (24 atoms, 3×3×3 k-mesh, bands at 1 k-point): 21 s on 4 vCPUs (AMD EPYC).", "BoltzTraP2, band interpolation and Boltzmann transport (24 atoms, 5 bands, 87 irreducible k-points): 3 s on 4 vCPUs (Intel Xeon).", "Together these used 47 vCPU-minutes."]}}